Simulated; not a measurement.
{"formula": "NaCaMnH6", "space_group": "F-43m", "property": "effective masses", "method": {"name": "r²SCAN without spin–orbit coupling or phonons, as the bare bands' conductivity masses, averaged over each edge's carriers at 300 K", "program": "Our DFT code and BoltzTraP2 26.3.1"}, "notes": ["The distance to the next band is the least at one k-point, among the states within 0.1 eV of the edge.", "The masses are averaged over magnetic domains.", "The moments are held in their order, which a real crystal may have lost at 300 K. Another order, even of nearly the same energy, can halve or double a heavy mass.", "The remaining notes are on the crystal's structure and ground state.", "r²SCAN can choose the wrong magnetic order, or give one to a crystal that really has none."], "caution": "Some of these results are doubtful; see the notes after them.", "values": {"electron_mass_mₑ": 3.1, "electron_density_of_states_mass_mₑ": 4.4, "effective_density_of_conduction_states_at_300_K_per_cm3": 2.3e+20, "distance_to_the_next_conduction_band_of_its_spin_eV": 0.0, "hole_mass_mₑ": 8.5, "hole_density_of_states_mass_mₑ": 10, "effective_density_of_valence_states_at_300_K_per_cm3": 8e+20, "distance_to_the_next_valence_band_of_its_spin_eV": 1.3}, "structure": {"cell": {"a": 7.129}, "sites": [["Na", "4a", 0, 0, 0], ["Ca", "4b", 0.5, 0.5, 0.5], ["Mn", "4c", 0.25, 0.25, 0.25], ["H", "24g", 0.0204, 0.25, 0.25]], "relaxed_in": "r²SCAN", "starting_structure": "a calculated one, made by putting other elements into a structure from the Materials Project or the Crystallography Open Database and relaxing it with the learned potential PET-OMat"}, "ground_state": {"method": "r²SCAN", "program": "our DFT code", "energy_above_hull_meV_per_atom": 10, "magnetic_order": "antiferromagnetic"}, "repeats": [{"of": "a calculation of effective masses", "report": ["Carrier masses, on the structure that our DFT code relaxed, by BoltzTraP2 on VASP's bands in r²SCAN without spin–orbit coupling, whose gap is 0.73 eV. They are averaged over the carriers in all of a band edge's valleys at 300 K, with one relaxation time, and over magnetic domains.", "Electrons: 3.09 mₑ in all directions. Their density-of-states mass, with all bands and valleys, is 4.38 mₑ. Two bands of one spin meet at the edge, to within 5 meV.", "Holes: 8.55 mₑ in all directions. Their density-of-states mass, with all bands and valleys, is 10.1 mₑ. At the edge's own wavevector, the next band of its spin lies 1.35 eV lower. Among the states within 0.1 eV of the edge, that vertical distance falls to about 1.29 eV.", "The magnetic cell is twice as large as the crystal's primitive cell. That folds the bands, so the next band can be the same one, brought from another wavevector.", "Each run chooses its own uniform k-mesh, which here has 256 points, so part of any difference from another run may be the mesh's."], "run_times": {"this_calculation": ["BoltzTraP2, band interpolation and Boltzmann transport (18 atoms, 8 bands, 125 irreducible k-points): 4 s on 4 vCPUs (AMD EPYC)."]}}], "notes_on_the_results": {"notes": ["Two bands of one spin meet at the conduction bottom, to within 5 meV.", "The gap of these bands, 0.72 eV, is well under HSE06's, 2.68, but HSE06 can overstate the gaps of such compounds, so either may be the nearer.", "The magnetic cell is twice as large as the crystal's primitive cell. That folds the bands, so the next band can be the same one, brought from another wavevector.", "The remaining notes are on the crystal's structure and ground state.", "In its magnetic order, a distortion strains the crystal by up to 2.8% and shifts atoms by up to 0.05 Å, which is averaged out in the structure that is given.", "Without a U, the gap in r²SCAN of a compound with moments on an open d shell can be several times too narrow."], "on_the_method": {"known_error": "We have no test on magnets or on bands as narrow as its electrons' and holes', whose masses depend strongly on the functional, and whose real carriers often hop as small polarons."}}, "run_times": {"this_property": ["Our DFT code, r²SCAN single point with band energies, 5 runs (18 atoms, 200 k-points, spin-polarised): from 10 s (bands at 20 k-points) to 29 s (bands at 320 k-points) on 16 vCPUs (Intel Xeon), summing to 97 s.", "Our DFT code, r²SCAN single point with band energies (18 atoms, 200 k-points, bands at 1 k-point, spin-polarised): 28 s on 4 vCPUs (Intel Xeon).", "BoltzTraP2, band interpolation and Boltzmann transport (18 atoms, 8 bands, 125 irreducible k-points): 4 s on 4 vCPUs (AMD EPYC).", "Together these used 28 vCPU-minutes."]}}